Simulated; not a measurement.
{"material": "amorphous SiO₂/largely crystalline HfO₂ with an oxide layer of 75% Y and 25% Ta", "family": "dipole layers between amorphous silica and largely crystalline hafnia", "design": {"dopant": "Y", "codopant": "Ta", "share": 25}, "added_cations_1e14_per_cm2": {"Ta": 1.81, "Y": 5.44}, "method": "Learned potentials made this structure. NEP89 quenched the two films, and PET-MAD relaxed them, and then, with every mass set to 25 u, melted the middle of the stack at 5000 K, held it at 3200 K for 4.5 ps, cooled it to 1400 K in 9 ps and then to 100 K, and relaxed it. r²SCAN at 500 eV (PAW, Γ point, dipole correction) then relaxed it for up to 12 steps, towards 0.12 eV/Å. Atoms tagged 0 stayed where the potentials put them, and those tagged 2 moved as one body. The undoped stacks' and crystalline oxides' values were calculated beforehand in the DFT code, with the same PAW files. A threshold shift is the vacuum step of a blank, which is the same stack with a layer of HfO₂, less this stack's.", "check_against_measurements": "This method missed its check: for six elements, differences between mean shifts were 0.32 V off, where 0.25 was allowed and predicting no change gives 0.44. That supports a large change's direction, and not its size. The other quantities are unchecked. Measured with Y alone, in other stacks: −0.14 V for 0.1 nm of its oxide, and −0.22 V for 0.7 nm (Zheng et al., IEEE Transactions on Electron Devices, 2022).", "limits": "There is no silicon channel, gate metal or fixed charge, and the layer was put at the interface by hand. The potentials have no explicit long-range electrostatics. PET-MAD's energies favour large dipoles more than r²SCAN's do, so it probably exaggerates differences between layers. The slab's free faces can set its gap. The melt's height is fixed by an assumed volume for each oxide, which the added thickness mostly repeats.", "note": "This is one small glass. Its step scatters from glass to glass by 0.6 to 1.2 V, depending on the layer, so only the mean of many is a prediction. A state's shares are as the DFT code divides it among the atoms, and another division would give other shares.", "zero_of_the_shifts": "The blank only adds HfO₂ to HfO₂, which should shift nothing, yet its vacuum step lies 0.26 ± 0.05 V from that of the stack with no layer, for an unknown cause. So the zero of these shifts is unsure by about that much, and those from the blank were mostly more negative than the measured ones. This layer's mean shift is negative from the blank and positive from the stack with no layer, so the calculation doesn't show which way it moves a threshold.", "threshold_shift_of_all_cells_V": {"mean": -0.205, "standard_error": 0.072, "cells": 128, "mean_from_the_stack_with_no_layer": 0.06}, "r2SCAN": {"vacuum_step_hafnia_less_silica_eV": -0.838, "slab_gap_eV": 4.194, "highest_filled_state_shares": {"Si": 0.0, "O": 0.94, "Hf": 0.04, "Y": 0.01, "Ta": 0.0}, "lowest_empty_state_shares": {"Si": 0.0, "O": 0.39, "Hf": 0.6, "Y": 0.0, "Ta": 0.0}, "threshold_shift_V": -0.58, "largest_force_left_eV_per_angstrom": 0.052, "dopants": {"Ta": {"effective_coordination_number": 5.17, "oxygen_bond_angstrom": 1.958, "share_of_its_oxygens_on_Si": 0.0, "share_of_its_oxygens_on_Hf": 0.64}, "Y": {"effective_coordination_number": 4.81, "oxygen_bond_angstrom": 2.24, "share_of_its_oxygens_on_Si": 0.42, "share_of_its_oxygens_on_Hf": 0.5}}, "Si_O_Si_bridges": 43, "oxygens_on_one_Si": 10, "O_O_bonds": 0}, "structure_from_the_learned_potentials": {"cell_angstrom": [10.5, 10.5, 29.0], "elements": "Si O O Si Si Si Si O O Si Si O Si O O O O O O Si O O Si O O O O Si O Si O Si O O O O O O Si O O O Si O Si O Si Si O Si O Si Si O O Si O O O O O O O Si O Si O O O O O O O O O Hf Hf Hf O O O Hf O Hf O Hf O Hf Hf Hf O O O Hf O O Hf Hf O O Hf Hf O O O Hf O O Hf O O Hf O O O O O Hf Hf O O Hf O O Hf O O Hf Hf O O O O O O O O O O O Hf O O O O O O O O O O O O O Y Y Ta Ta Y Y O O O Y Y O", "tags": "0001100000110101011101100110010111110111010011111000110111100100101010101212122222122221221121121121212111221112112121221122122221112112112111221111111111111111111111", "positions_angstrom": [[0.76, 0.581, 5.834], [4.452, 4.374, 8.0], [8.65, 3.185, 6.723], [3.94, 3.714, 11.986], [8.884, 3.984, 10.338], [4.683, 7.5, 6.533], [5.706, 1.906, 5.926], [0.191, 9.733, 6.54], [2.17, 0.05, 5.181], [8.631, 1.666, 6.134], [8.787, 6.866, 10.525], [4.702, 7.082, 10.334], [9.533, 9.768, 7.683], [1.615, 1.033, 16.3], [4.379, 6.017, 5.92], [8.528, 5.366, 11.127], [1.183, 1.844, 6.759], [1.437, 0.835, 10.578], [10.242, 2.579, 13.837], [9.498, 2.188, 12.5], [5.341, 3.475, 5.662], [5.541, 10.14, 9.46], [6.715, 2.661, 11.678], [3.704, 10.429, 7.436], [3.813, 7.754, 7.889], [3.161, 2.29, 12.038], [7.439, 3.201, 10.308], [9.352, 4.511, 7.326], [2.787, 3.875, 6.023], [2.915, 6.353, 13.33], [4.206, 8.718, 5.543], [1.811, 10.023, 15.594], [10.062, 10.016, 9.254], [8.096, 10.223, 14.342], [0.909, 4.268, 16.521], [3.764, 10.353, 11.444], [7.197, 1.58, 5.383], [10.382, 6.988, 10.198], [3.204, 4.405, 9.039], [9.926, 3.121, 11.212], [8.646, 0.603, 7.376], [5.562, 3.665, 12.276], [1.56, 3.396, 6.97], [2.054, 3.38, 8.516], [3.448, 7.242, 9.373], [6.97, 7.498, 14.092], [1.14, 7.688, 10.992], [2.98, 1.153, 10.875], [2.274, 8.212, 9.981], [7.62, 7.162, 7.682], [9.89, 1.242, 5.14], [4.726, 0.668, 8.466], [5.362, 10.313, 11.097], [3.843, 4.145, 10.463], [8.622, 8.436, 7.679], [0.113, 10.429, 10.738], [7.624, 6.919, 9.324], [3.782, 1.527, 9.5], [7.892, 2.479, 12.77], [9.582, 4.357, 8.923], [0.354, 4.46, 6.691], [0.443, 9.056, 11.605], [4.675, 0.869, 5.206], [4.265, 4.461, 6.375], [9.628, 0.653, 11.836], [3.661, 10.243, 5.811], [2.571, 5.878, 9.115], [8.454, 5.859, 7.098], [1.742, 6.833, 12.231], [5.608, 1.663, 7.543], [5.991, 1.268, 11.413], [6.298, 7.531, 6.795], [4.607, 6.819, 18.224], [6.345, 1.444, 23.857], [7.387, 8.388, 19.962], [4.907, 1.443, 22.332], [5.891, 1.23, 17.829], [10.162, 4.939, 22.327], [6.019, 10.192, 22.045], [8.79, 4.937, 23.796], [3.493, 6.699, 21.852], [10.157, 1.443, 22.328], [4.698, 4.957, 20.195], [4.904, 8.444, 22.337], [3.491, 10.196, 21.849], [7.492, 10.192, 23.429], [8.751, 3.183, 21.844], [3.274, 6.615, 19.747], [7.495, 6.691, 23.43], [7.496, 3.188, 23.427], [4.686, 8.406, 20.226], [2.189, 8.33, 19.941], [3.534, 8.448, 23.809], [0.651, 4.925, 18.471], [6.74, 3.143, 18.064], [8.745, 6.693, 21.845], [3.375, 10.104, 19.773], [8.523, 10.137, 19.726], [1.093, 8.444, 23.856], [7.344, 4.967, 19.731], [2.242, 6.693, 23.434], [8.3, 3.133, 19.659], [6.028, 3.191, 22.036], [1.728, 8.889, 16.818], [5.916, 5.475, 16.188], [3.372, 3.365, 19.711], [0.778, 3.191, 22.036], [6.351, 4.939, 23.857], [0.334, 1.358, 18.116], [9.65, 3.318, 18.158], [9.351, 1.375, 16.501], [2.244, 3.191, 23.431], [4.287, 1.51, 20.045], [1.995, 6.609, 18.061], [0.771, 6.693, 22.043], [4.688, 10.022, 18.262], [0.769, 10.194, 22.043], [8.555, 6.64, 19.714], [2.24, 10.194, 23.433], [8.786, 8.443, 23.8], [7.259, 6.773, 17.95], [5.942, 8.397, 18.493], [3.535, 1.444, 23.806], [3.5, 3.19, 21.848], [5.863, 4.998, 18.174], [6.02, 6.694, 22.046], [1.098, 4.94, 23.857], [10.156, 8.444, 22.329], [4.911, 4.94, 22.333], [9.926, 8.474, 20.205], [10.011, 6.675, 18.301], [1.631, 0.054, 18.98], [8.742, 10.194, 21.843], [2.068, 4.941, 19.992], [3.344, 9.644, 15.072], [6.346, 8.442, 23.86], [9.869, 1.395, 20.022], [7.308, 9.955, 17.976], [1.093, 1.446, 23.858], [7.304, 1.314, 19.719], [0.74, 8.389, 18.535], [9.861, 4.926, 20.195], [3.539, 4.942, 23.802], [8.785, 1.438, 23.802], [6.585, 0.578, 16.012], [0.57, 9.685, 14.613], [5.97, 9.298, 12.167], [8.675, 8.334, 15.989], [1.802, 2.784, 18.523], [9.798, 9.945, 18.03], [4.427, 1.814, 16.762], [4.286, 7.216, 13.303], [3.998, 4.135, 17.934], [3.269, 4.761, 12.992], [3.39, 7.449, 16.298], [2.785, 3.008, 16.392], [7.308, 6.754, 15.818], [8.361, 10.262, 16.239], [6.059, 7.134, 12.002], [9.579, 3.525, 15.681], [8.342, 7.843, 11.708], [2.346, 6.358, 14.821], [5.682, 8.256, 16.302], [9.385, 8.755, 13.595], [5.567, 9.523, 14.536], [8.577, 5.463, 15.452]]}, "structure_after_r2SCAN": {"cell_angstrom": [10.5, 10.5, 29.0], "elements": "Si O O Si Si Si Si O O Si Si O Si O O O O O O Si O O Si O O O O Si O Si O Si O O O O O O Si O O O Si O Si O Si Si O Si O Si Si O O Si O O O O O O O Si O Si O O O O O O O O O Hf Hf Hf O O O Hf O Hf O Hf O Hf Hf Hf O O O Hf O O Hf Hf O O Hf Hf O O O Hf O O Hf O O Hf O O O O O Hf Hf O O Hf O O Hf O O Hf Hf O O O O O O O O O O O Hf O O O O O O O O O O O O O Y Y Ta Ta Y Y O O O Y Y O", "tags": "0001100000110101011101100110010111110111010011111000110111100100101010101212122222122221221121121121212111221112112121221122122221112112112111221111111111111111111111", "positions_angstrom": [[0.76, 0.581, 5.834], [4.452, 4.374, 8.0], [8.65, 3.185, 6.723], [3.985, 3.674, 11.923], [8.907, 3.936, 10.335], [4.683, 7.5, 6.533], [5.706, 1.906, 5.926], [0.191, 9.733, 6.54], [2.17, 0.05, 5.181], [8.631, 1.666, 6.134], [8.652, 6.799, 10.468], [4.497, 6.992, 10.289], [9.533, 9.768, 7.683], [0.904, 0.695, 16.139], [4.379, 6.017, 5.92], [8.417, 5.301, 11.071], [1.183, 1.844, 6.759], [1.45, 0.777, 10.602], [10.336, 2.397, 13.826], [9.582, 2.157, 12.458], [5.341, 3.475, 5.662], [5.54, 10.13, 9.44], [6.792, 2.543, 11.705], [3.704, 10.429, 7.436], [3.813, 7.754, 7.889], [3.159, 2.283, 12.016], [7.536, 3.029, 10.324], [9.352, 4.511, 7.326], [2.787, 3.875, 6.023], [2.716, 6.291, 13.138], [4.206, 8.718, 5.543], [1.156, 9.724, 15.42], [10.081, 10.021, 9.212], [7.539, 9.888, 14.188], [0.234, 3.979, 16.3], [3.796, 10.353, 11.478], [7.197, 1.58, 5.383], [10.21, 6.981, 10.072], [3.194, 4.407, 9.018], [10.001, 3.212, 11.268], [8.646, 0.603, 7.376], [5.601, 3.551, 12.21], [1.56, 3.396, 6.97], [2.054, 3.38, 8.516], [3.294, 7.22, 9.301], [6.599, 7.084, 13.907], [0.981, 7.66, 10.863], [2.983, 1.12, 10.88], [2.109, 8.198, 9.839], [7.62, 7.162, 7.682], [9.89, 1.242, 5.14], [4.726, 0.668, 8.466], [5.389, 10.232, 11.082], [3.874, 4.133, 10.413], [8.622, 8.436, 7.679], [0.097, 10.394, 10.712], [7.492, 6.876, 9.284], [3.792, 1.51, 9.515], [7.975, 2.502, 12.835], [9.582, 4.357, 8.923], [0.354, 4.46, 6.691], [0.35, 9.005, 11.53], [4.675, 0.869, 5.206], [4.265, 4.461, 6.375], [9.575, 0.714, 11.671], [3.661, 10.243, 5.811], [2.472, 5.84, 9.011], [8.454, 5.859, 7.098], [1.6, 6.66, 11.968], [5.608, 1.663, 7.543], [6.13, 1.111, 11.494], [6.298, 7.531, 6.795], [3.915, 6.438, 17.978], [5.59, 1.069, 23.592], [6.651, 8.024, 19.74], [4.152, 1.068, 22.066], [5.079, 0.858, 17.6], [9.408, 4.563, 22.062], [5.265, 9.817, 21.779], [8.035, 4.562, 23.53], [2.739, 6.323, 21.586], [9.402, 1.067, 22.063], [3.96, 4.579, 19.929], [4.15, 8.069, 22.071], [2.737, 9.821, 21.583], [6.738, 9.816, 23.164], [7.997, 2.808, 21.578], [2.55, 6.246, 19.488], [6.74, 6.315, 23.164], [6.741, 2.812, 23.162], [3.95, 8.037, 19.962], [1.453, 7.963, 19.693], [2.779, 8.073, 23.544], [-0.068, 4.574, 18.236], [5.979, 2.743, 17.843], [7.991, 6.318, 21.579], [2.625, 9.724, 19.506], [7.765, 9.79, 19.493], [0.338, 8.068, 23.591], [6.606, 4.597, 19.471], [1.488, 6.318, 23.168], [7.561, 2.765, 19.4], [5.274, 2.816, 21.77], [0.99, 8.573, 16.607], [5.327, 5.07, 15.949], [2.636, 2.999, 19.433], [0.024, 2.815, 21.771], [5.596, 4.564, 23.591], [-0.395, 1.017, 17.898], [8.926, 2.975, 17.885], [8.65, 1.054, 16.251], [1.49, 2.815, 23.165], [3.568, 1.131, 19.718], [1.275, 6.277, 17.821], [0.017, 6.317, 21.778], [3.884, 9.585, 17.946], [0.015, 9.818, 21.777], [7.828, 6.272, 19.469], [1.486, 9.819, 23.168], [8.031, 8.068, 23.534], [6.556, 6.423, 17.744], [5.234, 8.033, 18.265], [2.781, 1.068, 23.54], [2.746, 2.814, 21.582], [5.134, 4.605, 17.923], [5.266, 6.318, 21.78], [0.344, 4.565, 23.591], [9.402, 8.068, 22.064], [4.157, 4.565, 22.067], [9.182, 8.11, 19.947], [9.285, 6.316, 18.063], [0.871, -0.301, 18.776], [7.987, 9.818, 21.577], [1.344, 4.581, 19.743], [2.692, 9.362, 14.941], [5.591, 8.067, 23.594], [9.123, 1.056, 19.783], [6.524, 9.626, 17.782], [0.338, 1.071, 23.592], [6.566, 0.958, 19.52], [-0.006, 8.032, 18.304], [9.116, 4.55, 19.936], [2.784, 4.566, 23.536], [8.031, 1.062, 23.536], [5.847, 0.224, 15.783], [-0.007, 9.384, 14.375], [5.849, 9.074, 12.054], [8.02, 8.019, 15.897], [1.055, 2.441, 18.288], [9.038, 9.627, 17.802], [3.674, 1.47, 16.496], [3.97, 7.316, 13.16], [3.259, 3.775, 17.66], [3.366, 4.791, 12.866], [2.724, 7.231, 16.173], [2.03, 2.662, 16.08], [6.697, 6.373, 15.67], [7.63, 9.957, 16.067], [5.876, 6.934, 11.855], [8.965, 3.171, 15.422], [8.142, 7.729, 11.646], [1.984, 6.159, 14.546], [5.048, 7.866, 16.041], [8.806, 8.301, 13.689], [4.845, 9.163, 14.279], [8.019, 5.127, 15.346]]}, "run_times": ["melt and quench of 2 cells with the learned potential PET-MAD, 64 runs (166 atoms): 3,038 to 5,411 s each on 4 vCPUs (AMD EPYC).", "r²SCAN relaxation, 128 runs (166 atoms): 117 to 782 s each on 16 vCPUs (AMD EPYC, Intel Xeon).", "HSE06 single point, 4 runs (166 atoms): 373 to 841 s each on 16 vCPUs (AMD EPYC, Intel Xeon)."]}